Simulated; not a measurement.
{"formula": "Rb5NbO4F2", "space_group": "Amm2", "property": "electric field gradients and quadrupole couplings", "method": {"name": "r²SCAN", "program": "dft", "known_error": "In our tests on 74 crystals, 83 quadrupole couplings of various elements lay typically 10% from the measured ones, and within 25% four times in five, though small ones can be far off."}, "notes": ["The gradients are for atoms at rest. Vzz is the tensor's principal value of largest size. A coupling is the size of eQVzz/h, for the isotope's tabulated quadrupole moment Q (Stone, IAEA, INDC(NDS)-0833, 2021). A site's number counts its element's sites in the structure's order.", "The remaining notes are on the crystal's structure and ground state.", "In a wide-gap oxide of Ti, V, Nb, Ta, Mo or W, the gap in r²SCAN is typically 0 to 15% below the measured edge of absorption, by our tests."], "caution": "Some of these results are doubtful; see the notes after them.", "structure": {"cell": {"a": 8.071, "b": 10.308, "c": 6.561}, "sites": [["Rb", "2a", 0, 0, 0], ["Rb", "8f", 0.2604, 0.1835, 0.4862], ["Nb", "2b", 0.5, 0, -0.0072], ["O", "4c", 0.3129, 0, 0.1578], ["O", "4e", 0.5, 0.1456, 0.8258], ["F", "4d", 0, 0.2148, 0.7504]], "relaxed_in": "r²SCAN", "starting_structure": "a calculated one from the Alexandria database"}, "values": {"sites": {"Rb1": {"Vzz_1e21_V_per_m2": 4.76, "asymmetry": 0.94, "isotope": "87Rb", "quadrupole_coupling_size_MHz": 15.4, "highest_NQR_line_MHz": 8.74}, "Rb2": {"Vzz_1e21_V_per_m2": 5.79, "asymmetry": 0.58, "isotope": "87Rb", "quadrupole_coupling_size_MHz": 18.7, "highest_NQR_line_MHz": 9.87}, "Nb": {"Vzz_1e21_V_per_m2": -1.43, "asymmetry": 0.69, "Vzz_axis": "along c", "isotope": "93Nb", "quadrupole_coupling_size_MHz": 11.1, "highest_NQR_line_MHz": 1.77}, "O1": {"Vzz_1e21_V_per_m2": -0.78, "asymmetry": 0.89, "isotope": "17O", "quadrupole_coupling_size_MHz": 0.484, "highest_NQR_line_MHz": 0.13}, "O2": {"Vzz_1e21_V_per_m2": 0.44, "asymmetry": 0.87, "isotope": "17O", "quadrupole_coupling_size_MHz": 0.27, "highest_NQR_line_MHz": 0.073}, "F": {"Vzz_1e21_V_per_m2": -1.01, "asymmetry": 0.91}}}, "ground_state": {"method": "r²SCAN", "program": "dft", "energy_above_hull_meV_per_atom": 18, "magnetic_order": "none"}, "notes_on_the_results": {"notes": ["By Löwdin's projections, Nb's d orbitals hold 3.29 electrons, and dxy + dx²−y² − (dxz + dyz)/2 − dz² is 0.00, with z along the axis of Vzz. These counts move charge from anions to cations, so they compare only between sites with like neighbours, and to about 0.03 electron. A positive imbalance makes Vzz more positive, but uneven p orbitals, which aren't counted, often outweigh it.", "Where the asymmetry is near 1, Vzz's sign and axis say little."]}, "run_times": {"this_property": ["r²SCAN single point with electric field gradients (12 atoms, 144 k-points): 22 s on 4 vCPUs (Intel Xeon).", "r²SCAN single point (12 atoms, 144 k-points): 61 s on 4 vCPUs (Intel Xeon).", "Together these used 5.5 vCPU-minutes."]}}